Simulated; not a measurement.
{"formula": "Bi2Se3", "space_group": "Pnma", "property": "point defect", "of": {"defect": "interstitial Bi"}, "method": {"name": "DD-RSH-CAM supercell at one k-point, with the atoms held where r²SCAN+rVV10 left them after a search in PBEsol, and corrected for its size", "program": "VASP 6.6.1, with our DFT code for the band gap and the permittivities, and pydefect 0.10.1 for the correction", "known_error": "This sort of defect wasn't checked systematically, but donors' levels deeper than 0.1 eV were 0.4 eV from measured ones on average, and anion vacancies' 0.2 eV."}, "notes": ["Charges from +3 to +1 were calculated, in a supercell of 60 atoms whose images lie 11.5 Å apart. There, at one mean-value k-point, away from Γ, VASP relaxed 15 defect structures with PBEsol, and then, with r²SCAN+rVV10, the best at each charge that the defect held. A relaxation stops, often at its first step in the second functional, once it is predicted to gain under 4 meV more in the first or 8 meV in the second, and that gain is counted. One that runs out of steps may have up to 50 meV left. The size correction (after Kumagai and Oba) uses a static permittivity of 19 to 109 by axis.", "Only its likeliest places were calculated, so a lower one may have been missed. Only the nearest neighbours are listed, so longer bonds may be left out.", "The remaining notes are on the crystal's structure and ground state.", "A real form can lie above another if it is made at high pressure or temperature. DFT can also misrank two forms, as r²SCAN puts rutile above anatase, and hcp Co above bcc.", "Without spin–orbit coupling, the gap in r²SCAN+rVV10 of a compound of Pb, Bi or Po can be far wider than the real one, as it is in PbTe and Bi₂Te₃.", "With spin–orbit coupling a gap in r²SCAN+rVV10 is usually too narrow, so it needn't be nearer the real one than the gap without."], "caution": "Some of these results are doubtful; see the notes after them.", "structure": {"cell": {"a": 11.963, "b": 4.121, "c": 11.541}, "sites": [["Bi", "4c", 0.0147, 0.25, 0.171], ["Bi", "4c", 0.3449, 0.25, 0.9614], ["Se", "4c", 0.0534, 0.25, 0.633], ["Se", "4c", 0.2161, 0.25, 0.3027], ["Se", "4c", 0.3745, 0.25, 0.5531]], "relaxed_in": "r²SCAN+rVV10", "starting_structure": "a measured one from the Crystallography Open Database"}, "values": {"host_band_gap_eV": 1.47, "stable_charges": null, "transition_levels": [{"charges": "+3/+1", "above_valence_band_eV": 1.0, "below_conduction_band_eV": 0.46}, {"charges": "+1/0", "above_valence_band_eV": null, "below_conduction_band_eV": null}]}, "ground_state": {"method": "r²SCAN+rVV10", "program": "our DFT code", "energy_above_hull_meV_per_atom": 11, "magnetic_order": "none"}, "notes_on_the_results": {"notes": ["VASP then ran DD-RSH-CAM on three of the defect's structures and on the perfect cell, with the atoms held. Those are the states that were stable in r²SCAN or might become so, and the hybrid hasn't tested any other charge. The valence-band top is the perfect cell's highest level, moved by r²SCAN's step from its k-point to the true top, and the gap of 1.5 eV is DD-RSH-CAM's by our DFT code. These values leave out spin–orbit coupling, which narrows the ground state's gap by 0.48 eV. DD-RSH-CAM's share of exact exchange falls from 100% at short range to 7% at long range, which is the inverse of the crystal's electronic permittivity, and is half way between at 0.4 Å.", "The study in r²SCAN has these doubts. A separate search, for the crystal's doping limits, found this defect lower, with a formation energy at the valence-band top of −1.56 eV at a charge of +5. So which charges are stable isn't settled, nor is any level or energy that this undercuts. No charge more negative than +1 was calculated. The defect may rearrange again to take more carriers, so which of those are stable isn't known. The hybrid ran only on its structures, so a level beside a charge of +5 and 0 isn't settled here either.", "As the Fermi level rises through the gap, the defect's charge seems to go from +3 to +1, then 0. (+3/+1) lies 1.00 eV above the valence-band top and 0.46 eV below the conduction-band bottom. It takes more than one electron at once (negative U), and there the charge +2 lies 0.12 eV higher. (+1/0) is shallow: no supercell had that charge, and a hydrogen-like model with a calculated band mass of 0.41 free-electron masses binds it by under 0.01 eV. No negative state was found to be stable in the gap.", "Counting from the valence-band top, the study from r²SCAN+rVV10's energies, in HSE06's gap of 1.5 eV, has (+3/+1) at 0.97 eV; (+1/0) shallow, under 0.01 eV from the conduction-band bottom by a hydrogen-like model. That puts (+3/+1) 0.56 eV below HSE06's conduction-band bottom. Not all of that study's levels are settled.", "At a charge of +3, it has 4 Se at 2.67 to 2.73 Å. At a charge of +1, it has 4 Se at 2.70 to 3.21 Å and 1 Bi at 2.93 Å, and one Bi atom has moved 0.8 Å away from it.", "No run was made at a charge of 0, so a deeper state there isn't ruled out. No run was made at a negative charge, since the search stops where PBEsol shows no level of the defect's own for more electrons, so such a state isn't ruled out. The search stops at a charge of +3, though the defect has more electrons to lose. So a level may be missing where the Fermi level is low.", "The remaining notes are on the crystal's structure and ground state.", "The crystal lies 11 meV per atom above another structure of this formula, a measured one (COD 9011965) in space group R-3m.", "The ground state's band edges weren't searched for again with spin–orbit coupling, so its gap with that may be too wide."]}, "run_times": {"this_property": ["Our DFT code, r²SCAN DFPT permittivity and Born charges with their ground state (20 atoms, 40 k-points, further k-points of its own for the field's response): 2.7 min on 16 vCPUs (AMD EPYC).", "Our DFT code, RPA@r²SCAN dielectric matrix at one q-point with its ground state (20 atoms, 2 k-points, 2,373 empty bands, 100 eV screening cutoff): 1.8 min on 16 vCPUs (AMD EPYC).", "Our DFT code, DD-RSH-CAM single point (20 atoms, 32 k-points): 4.0 min on 32 vCPUs (AMD EPYC).", "Our DFT code, DD-RSH-CAM's screened stand-in single point with band energies (20 atoms, 32 k-points, bands at 5 k-points): 5.9 min on 32 vCPUs (AMD EPYC).", "Our DFT code, r²SCAN single point (20 atoms, 20 k-points): 21 s on 4 vCPUs (AMD EPYC).", "Our DFT code, r²SCAN single point (20 atoms, 84 k-points): 16 s on 16 vCPUs (AMD EPYC).", "Our DFT code, r²SCAN single point with band energies, 4 runs (20 atoms, 20 k-points): from 13 s (bands at 22 k-points) to 20 s (bands at 55 k-points) on 16 vCPUs (AMD EPYC), summing to 68 s.", "Our DFT code, r²SCAN single point with band energies (20 atoms, 32 k-points, bands at 4 k-points): 22 s on 4 vCPUs (AMD EPYC).", "Our DFT code, HSE06 single point with band energies (20 atoms, 32 k-points, bands at 5 k-points): 4.8 min on 32 vCPUs (AMD EPYC).", "Our DFT code, r²SCAN DFPT Γ-point phonons, permittivity and Born charges with their ground state (20 atoms, 40 k-points, further k-points of its own for the field's response): 4.8 min on 16 vCPUs (AMD EPYC).", "pydefect, finite-size charge corrections, 21 runs: 2 to 4 s each on 4 vCPUs, summing to 46 s.", "Its runs, timed or not, include those on the perfect crystal, and the semilocal search for the defect's structures."]}}